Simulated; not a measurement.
{"formula": "CsRuS2", "space_group": "C2/m", "property": "band gap", "method": {"name": "HSE06, without phonons or spin–orbit coupling", "program": "dft", "known_error": "In our one test on a magnet of a 4d or 5d metal HSE06's gap was about 2 eV wider than the measured one, and in 44 magnetic insulators of 3d metals it missed by 0.7 eV on average."}, "notes": ["HSE06's band edges were sought on its k-mesh, at points where the ground state's bands lie at or near their edges, and where its own levels pointed to a narrower gap. So a place that symmetry doesn't fix is usually taken from those bands, and is only rough.", "An atomic sphere holds only a third to three quarters of a 4d or 5d ion's spin.", "Coordinates of k are in the reciprocal axes of the conventional cell.", "The remaining notes are on the crystal's structure and ground state.", "r²SCAN+rVV10 can choose the wrong magnetic order, or give one to a crystal that really has none."], "caution": "Some of these results are doubtful; see the notes after them.", "structure": {"cell": {"a": 12.749, "b": 5.409, "c": 7.022, "beta": 115.51}, "sites": [["Cs", "4i", 0.1702, 0, 0.6352], ["Ru", "4g", 0, 0.2501, 0], ["S", "4i", 0.1568, 0, 0.1122], ["S", "4i", 0.4907, 0, 0.7367]], "relaxed_in": "r²SCAN+rVV10", "starting_structure": "a calculated one, made by putting other elements into a structure from the Materials Project or the Crystallography Open Database and relaxing it with the learned potential PET-OMat"}, "values": {"band_gap_eV": 1.11, "gap_type": "indirect", "valence_top_at": "near k = (0.07, 0.48, −0.51)", "conduction_bottom_at": "near k = (0.59, 0, −0.54)", "least_direct_gap_eV": 1.25, "least_direct_gap_at": "near k = (0.04, 0.46, 0.48)", "sizes_of_the_largest_moments_within_atomic_spheres_μB": {"Ru": 1.23}}, "ground_state": {"method": "r²SCAN+rVV10", "program": "dft", "energy_above_hull_meV_per_atom": 66, "band_gap_eV": 0.29, "magnetic_order": "antiferromagnetic"}, "notes_on_the_results": {"notes": ["HSE06 can hold up moments and open a false gap in a compound of a 4d or 5d metal that is really a metal, as many ruthenates and molybdates are.", "The remaining notes are on the crystal's structure and ground state.", "The crystal's relaxation began in space group C2/c with 8 atoms in the primitive cell, and didn't keep that symmetry.", "Calculated moments can open a gap as narrow as this crystal's in one that is really a metal, as r²SCAN's do in TaSe₂, though a real gap may also be wider.", "The ground state leaves out spin–orbit coupling, which is strong on Ru, and can change or remove the moments, and with them the order and any gap."]}, "run_times": {"this_property": ["HSE06 single point with band energies, 2 runs (8 atoms, 36 k-points, spin-polarised): 32 s (bands at 10 k-points) and 45 s (bands at 14 k-points) on 16 vCPUs (AMD EPYC)."]}}